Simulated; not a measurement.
{"formula": "RhRuSe4", "space_group": "P2_1/c", "property": "Bader charges", "method": {"name": "r²SCAN, with Bader's analysis of the density", "program": "our DFT code", "known_error": "In our tests on over 100 crystals, our DFT code's and VASP's mean charges of an element differed by 0.01 e in the median, and by about 0.3 e at most, in perchlorates, where our DFT code's match a calculation with all the electrons."}, "notes": ["A Bader charge is not an oxidation state: in a salt it's usually smaller, and in an alloy it also counts how the atoms share the space.", "Our own script averages the atoms' charges, and gives any maximum of the density on a bond between two like atoms of a non-metal or metalloid to those atoms.", "Electrons between the atoms, as in an electride, count as an atom's unless the density has a maximum there."], "values": {"mean_charges_e": {"Rh": 0.27, "Ru": 0.42, "Se": -0.17}, "mean_basin_volumes_Å3": {"Rh": 15.7, "Ru": 15.3, "Se": 19.3}}, "structure": {"cell": {"a": 5.995, "b": 6.011, "c": 6.012, "beta": 90.01}, "sites": [["Rh", "2a", 0, 0, 0], ["Ru", "2d", 0.5, 0, 0.5], ["Se", "4e", 0.1254, 0.1209, 0.6203], ["Se", "4e", 0.3812, 0.6241, 0.6244]], "relaxed_in": "r²SCAN", "starting_structure": "a calculated one from the Alexandria database"}, "ground_state": {"method": "r²SCAN", "program": "our DFT code", "energy_above_hull_meV_per_atom": 38, "magnetic_order": "none"}, "run_times": {"this_property": ["Our DFT code, r²SCAN single point with Bader charges (12 atoms, 392 k-points): 19 s on 16 vCPUs (AMD EPYC)."]}}